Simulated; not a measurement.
{"formula": "SrGaTaO5", "space_group": "C2/c", "property": "point defect", "of": {"defect": "N on O's site", "site": ["O", "8f", 0.0961, 0.2008, 0.5999]}, "method": {"name": "r²SCAN supercell at one k-point, searched from several starting structures in PBEsol, relaxed in VASP, given its energies by single points in our DFT code, corrected for its size, and set against HSE06's band edges", "program": "VASP 6.6.1 for the supercells' structures, with our DFT code for their energies, our DFT code for the band edges and the permittivity, and pydefect 0.10.1 for the correction", "known_error": "Twenty-four acceptors' levels were 0.26 eV from measured ones on average, and mostly too deep; formation energies were 0.5 eV off for Schottky and Frenkel pairs, nearly all in halides, and a like calculation of neutral oxygen vacancies was 0.8 eV off. All those tests but the oxygen vacancies' had VASP's energies for the supercells, and not our DFT code's. The cells weren't relaxed again in our DFT code, which would usually change the energies only slightly. A capture's relaxation and emission peak are more sensitive to that."}, "notes": ["Its structure at a charge of +1 isn't described here, and may differ by bonds that are broken or made. No charge more positive than +3 was calculated, though it may reach one, so a level may be missing, and the formation energy too high. Only the nearest neighbours are listed, so longer bonds may be left out. In such a compound of Ta, HSE06's gap may be too wide as well as too narrow, and the levels' depths err with it. The edges' error also passes into the formation energies of charged states, and of those with a shallow or localised carrier.", "The remaining notes are on the crystal's structure and ground state.", "In a wide-gap oxide of Ti, V, Nb, Ta, Mo or W, the gap in r²SCAN is typically 0 to 15% below the measured edge of absorption, by our tests."], "caution": "Some of these results are doubtful; see the notes after them.", "values": {"host_band_gap_eV": 5.22, "stable_charges": null, "transition_levels": [{"charges": "+3/+2", "above_valence_band_eV": null, "below_conduction_band_eV": null}, {"charges": "+2/+1", "above_valence_band_eV": null, "below_conduction_band_eV": null}, {"charges": "+1/0", "above_valence_band_eV": null, "below_conduction_band_eV": null}, {"charges": "0/-1", "above_valence_band_eV": null, "below_conduction_band_eV": null}], "formation_energy_with_fermi_level_at_valence_band_top_eV": {"+3": null, "+2": -0.42, "+1": null, "0": 2.96, "-1": 4.96}, "formation_energy_with_fermi_level_in_mid_gap_eV": 2.35, "growth_for_these_energies": {"favours_the_defect": "most", "chemical_potentials_from_elements_at_0_K_eV": {"N": -1.03, "O": -3.32}, "in_equilibrium_with": ["N₂ gas at 1000 K and 1 bar", "solid Sr₂Ta₂O₇ from the Materials Project", "solid GaN from the Materials Project"]}, "unpaired_electrons": {"+3": null, "+2": 1, "+1": 0, "0": 1, "-1": 0}, "capture_of_a_carrier": {"charge_before": 0, "captures": "electron", "zero_phonon_line_eV": 3.23, "relaxation_energy_eV": 1.39, "mean_phonon_energy_meV": 55, "huang_rhys_factor": 25.6, "classical_barrier_to_nonradiative_capture_eV": 0.6, "emission_peak_if_radiative_eV": 1.83, "emission_width_at_300_K_eV": 0.73}}, "structure": {"cell": {"a": 6.912, "b": 9.239, "c": 7.482, "beta": 113.98}, "sites": [["Sr", "4e", 0, 0.3301, 0.25], ["Ga", "4e", 0, 0.6864, 0.25], ["Ta", "4a", 0, 0, 0], ["O", "4e", 0, 0.062, 0.25], ["O", "8f", 0.0961, 0.2008, 0.5999], ["O", "8f", 0.2003, 0.4402, 0.9129]], "relaxed_in": "r²SCAN", "starting_structure": "a calculated one from the Alexandria database"}, "ground_state": {"method": "r²SCAN", "program": "our DFT code", "energy_above_hull_meV_per_atom": 0, "magnetic_order": "none"}, "notes_on_the_results": {"notes": ["Charges from +3 to −1 were calculated, in a supercell of 80 atoms whose images lie 10.5 Å apart. There, at one mean-value k-point, away from Γ, VASP relaxed 17 defect structures with PBEsol, and then, with r²SCAN, the best at each charge that the defect held. A relaxation stops, often at its first step in the second functional, once it is predicted to gain under 4 meV more in the first or 8 meV in the second, and that gain is counted. One that runs out of steps may have up to 50 meV left. The size correction (after Kumagai and Oba) uses a static permittivity of 13 to 38 by axis. Of three sites it is on the one that is lowest at a charge of −1, by 0.09 and 0.26 eV in PBEsol. Its other charges were started only there, and on another site its levels may differ.", "Aligned by the mean electrostatic potential, HSE06's valence-band top lies 0.74 eV below r²SCAN's, and its conduction-band bottom 0.34 eV above r²SCAN's, whose gap is 4.14 eV with the supercell's settings. These values leave out spin–orbit coupling, which narrows the ground state's gap by 0.05 eV. Unless it is said below, a deep level stays put while those edges move, so its depth changes by that edge's shift.", "The formation energies and levels are from single points in our DFT code with r²SCAN, at the same k-point, on the structures that VASP relaxed: the perfect cell's and the defect's at charges of +3, +2, +1, 0 and −1. The elements' energies are our DFT code's too, as the chemical potentials are. The structures, the spins, the orbitals that decide which states count and the relaxation that follows a capture are VASP's. So are r²SCAN's own gap and band edges above.", "At a charge of −1, it has 1 Ga at 1.83 Å, 1 Ta at 1.90 Å and 2 Sr at 2.55 to 2.64 Å, where O had 1 Ga at 1.84 Å, 1 Ta at 2.01 Å and 2 Sr at 2.57 to 2.70 Å. At a charge of 0, with one unpaired electron and 73% of the atoms' spin on one N, it has 1 Ga at 1.87 Å, 1 Ta at 2.06 Å and 2 Sr at 2.70 Å, where O had 1 Ga at 1.84 Å, 1 Ta at 2.01 Å and 2 Sr at 2.57 to 2.70 Å. At a charge of +2, with one unpaired electron and 62% of the atoms' spin on one N, it has 1 O at 1.36 Å, 1 Ga at 1.99 Å and 1 Ta at 2.10 Å, where O had 1 Ga at 1.84 Å, 1 Ta at 2.01 Å and 2 Sr at 2.57 to 2.70 Å (of which 2 Sr are now 3.02 to 3.72 Å away), and lies 1.0 Å off the site. At a charge of +3, it has 2 O at 1.45 Å and 1 Ta at 2.06 Å, where O had 1 Ga at 1.84 Å, 1 Ta at 2.01 Å and 2 Sr at 2.57 to 2.70 Å (of which 2 Sr are now 3.72 to 3.86 Å away and 1 Ga is now 2.11 Å away), and lies 1.4 Å off the site.", "At a charge of 0 the defect can capture an electron from the conduction-band bottom, which frees 3.23 eV. The atoms then move, by 3.1 amu^½ Å in mass-weighted distance, and give 1.39 eV to phonons, so the emission peaks at 1.83 eV. Of that relaxation, 0.40 eV is the correction for the cell's size, mostly for the ions' polarisation beyond it. The motion and its forces are only those within the cell. By the forces that set off that motion, the phonons' mean energy is 55 meV, and so the Huang–Rhys factor is 26. That makes the band 0.65 eV wide at half its height in the cold, and 0.73 eV at 300 K. The two states' parabolas cross 0.60 eV up, which is the classical barrier to capture without light. Any error in HSE06's gap passes into these energies. Stiff modes rule the phonons' mean energy, so the Huang–Rhys factor is a lower bound. In our tests in GaN, this method's emission peaks were 0.15 to 0.9 eV too low.", "The closed shell at a charge of +1 came out unstable beside a stable open one, from whose structure it wasn't started. So a lower form or spin of it may have been missed, and its energy and levels aren't settled.", "These numbers aren't settled, and are only for information. With the Fermi level at the valence-band top, the formation energy came out at 1.38 eV at a charge of +1. Counted from the valence-band top, the runs put the level (+2/0) at 1.69 eV.", "N₂ and O₂ are taken as no richer than at 1000 K and 1 bar, and all else is at 0 K. With the Fermi level near enough to the valence-band top, or less than 0.26 eV below the conduction-band bottom, its energy is below zero, so it would form until it had pushed the Fermi level back.", "With two or more holes, this defect may have a lower structure than the search found, since the atoms around it can then bond or move in more ways than were tried. So the values that this is likeliest to change aren't given, and the others are for the structures that were found."]}, "run_times": {"this_property": ["Our DFT code, r²SCAN single point (16 atoms, 45 k-points): 3 s on 4 vCPUs (AMD EPYC 9R05).", "Our DFT code, HSE06 single point with band energies (16 atoms, 24 k-points, bands at 1 k-point): 41 s on 16 vCPUs (AMD EPYC).", "Our DFT code, r²SCAN single point with band energies (16 atoms, 100 k-points, bands at 4 k-points): 12 s on 4 vCPUs (Intel Xeon 6975P-C).", "Our DFT code, r²SCAN DFPT Γ-point phonons, permittivity and Born charges with their ground state (16 atoms, 45 k-points, further k-points of its own for the field's response): 27 s on 16 vCPUs (AMD EPYC).", "pydefect, finite-size charge corrections, 20 runs: 2 to 3 s each on 4 vCPUs, summing to 49 s.", "Our DFT code, r²SCAN single point, 6 runs (80 atoms, 1 k-point): from 23 s to 68 s (spin-polarised) on 4 vCPUs (Intel Xeon), summing to 3.8 min.", "Its runs, timed or not, include those on the perfect crystal, and any on an element, but not those behind its hull of competing phases."]}}